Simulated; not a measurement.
{"step": "Si2Cl6* → 2 SiCl3*", "covered_by": "Ti*, 24 in the cell, or 17.6 a nm²", "face": "C54-TiSi₂(111)", "about": "Part of a network of reactions for the thermal atomic layer deposition of TiSi2 on itself. The slab was cut from the crystal at rev-vdW-DF2's lattice (a = 4.805, b = 8.267, c = 8.541 Å), and is 6.9 Å thick, with its lowest 42% of atoms held and Si outermost. In rev-vdW-DF2 it had the lowest surface energy of 26 endings of 9 low-index faces that aren't polar, each in its smallest cell, at chemical potentials midway between those of the film's equilibria with its two neighbouring solids. In rev-vdW-DF2's tests of this slab with Cl, CO and an adatom, a finer k-mesh than the energies' moved an energy of adsorption by up to 0.01 eV (1.1%), a wider cell (where the site was the same) by 0.006 eV (0.5%), and more held layers by 0.04 eV (3.5%), where the percentages are of those energies' mean size. The film is taken to be this form of the crystal, though it may grow in another, or be amorphous.", "method": "Plane-wave PAW DFT in our DFT code. rev-vdW-DF2 made the structures and vibrations, from starts that learned potentials proposed, and r²SCAN+rVV10, optB88-vdW and RPBE are single points on those structures. optB88-vdW is close kin to rev-vdW-DF2, so their agreement shows little. RPBE has no dispersion, so it binds large fragments too weakly, to the slab and to each other. A star marks what is adsorbed. Energies are electronic, with no zero-point energy unless they say so. PET-MAD ran with D3 dispersion. The slab is Ti24Si48, with its lowest 30 atoms held, in a cell of 1.36 nm² by 30 Å, with a dipole correction. Its k-mesh is 2×2 shifted for structures and 3×3 for energies, which are extrapolated from a Gaussian smearing of 0.2 eV. Each energy had a search for lower electronic states. rev-vdW-DF2's also tested for a magnet, and the other methods have spin only where it found one. In a bond or a structure the slab's atoms are marked (s) and the layer's (l), and z is from the slab's highest atom under the layer alone. Atoms count as bonded within 1.22 times the sum of their covalent radii plus 0.1 Å, and hollows of different stacking aren't told apart. The layer serves as the surface. Its atoms stay near their places in the lowest arrangement found in which all touch the slab, and none of the slab's moves by over about 1.8 Å. Each energy is taken against that layer alone. Whatever the equation names is added to the whole layer. Whether such a layer would form, or last at a process's temperature, isn't tested here. Each reactant and product is at its lowest found, in a cell of its own with the whole layer. But Si2Cl6* was sought by landing the free molecule, so a lower form may lie behind a barrier. A path may pass through such a form, and the values still count from the given one.", "the_layer_alone_in_rev-vdW-DF2": {"copies_by_their_bonds": {"Ti to 2 Si": 6, "Ti to 1 Si": 6, "Ti to 4 Si and 2 Ti": 6, "Ti to 3 Si and 1 Ti": 6}, "contacts_of_bonding_length_between_copies": {"Ti–Ti": 78}, "it_rebuilds_the_face": "It moves atoms of the slab by up to about 0.9 Å."}, "search": "The learned potential PET-MAD began 18 scans and 40 guesses with the bonds half made, and refined the lowest.", "known_errors": ["Against 15 barriers of small molecules on Ru, Rh, Ir and NiAl, derived from measurements (three are those of functionals that match molecular beams, one of them RPBE), the mean absolute error was 0.41 eV (46% of the mean size) in rev-vdW-DF2, 0.50 (55%) in r²SCAN+rVV10, 0.35 (39%) in optB88-vdW and 0.16 (18%) in RPBE. On average rev-vdW-DF2 put the 7 from the gas 0.56 eV (77%) too low, the 5 splittings on the surface 0.29 eV (31%) too low and the 3 recombinations 0.28 eV (22%) too high. In rev-vdW-DF2, 29 differences between them of over 0.2 eV (0.87 on average) were 58% off, and 86% had the right sign. So rev-vdW-DF2 missed our pass mark (0.2 eV and 25%, with differences under 50% off and 85% right in sign). RPBE met it. Trends between faces are barely tested. No measured case had a halogen, a precursor or a large ligand, or was on Mo or a silicide.", "That check is of clean faces. Among spectators only two values were checked, water's binding among O on Ru and CO's barrier to burning among O on Rh (with 0.44 of a layer, against the measured 0.5), and the mean absolute error was 0.18 eV (20% of the mean size) in rev-vdW-DF2, 0.33 (37%) in r²SCAN+rVV10, 0.18 (21%) in optB88-vdW and 0.27 (30%) in RPBE. These are too few for a pass.", "A lower arrangement may exist. A fragment that is no step's reactant has seldom had such a start.", "Of 161 random states and tops on covered faces, a search twice as long from another seed found one lower by over 0.1 eV for 29 (18%), by 1.12 eV at most, and only a higher one for 25. It found one for 1 of the 2 that had none.", "In 14 random cases with no spin in the narrower cells, VASP's r²SCAN+rVV10 gave the saddles' heights over their two ends within 0.008 eV of this program's on average (1.0% of their mean size), and 0.04 eV at worst."], "outcome": "Its barrier is unknown, which doesn't show that the step is slow. DFT converged no saddle on the lowest proposed path, and gave no sound estimate of its top.", "notes": ["Si2Cl6* has no energy on this layer, as no state was found in which both stay whole."], "run_times": ["a search for a fragment's layers with the learned potential PET-MAD (104 atoms): 3,936 s on 16 vCPUs (AMD EPYC).", "anneals by molecular dynamics, and relaxations with a learned potential, and not DFT (96 atoms): 111 s on one shared H100.", "relaxations with a learned potential, and not DFT (96 atoms): 1 s on one shared H100.", "rev-vdW-DF2 relaxation of a slab in our DFT code, 4 runs (96 atoms): 233 to 412 s each on 16 vCPUs (AMD EPYC).", "rev-vdW-DF2 single point on a slab in our DFT code, with a search for lower electronic states, 3 runs (96 atoms): 366 to 1,410 s each on 16 vCPUs (AMD EPYC, Intel Xeon).", "a search for a fragment's poses with the learned potential PET-MAD (104 atoms): 1,718 s on 16 vCPUs (AMD EPYC).", "a search for a step's saddles with the learned potential PET-MAD (104 atoms): 3,828 s on 16 vCPUs (AMD EPYC).", "rev-vdW-DF2 search for a saddle and its ends in our DFT code, with the learned potential PET-MAD choosing the steps, 2 runs (104 atoms): 10,480 to 19,770 s each on 16 vCPUs (Intel Xeon).", "r²SCAN+rVV10 single point on a slab in our DFT code, with a search for lower electronic states (96 atoms): 1,316 s on 16 vCPUs (Intel Xeon).", "optB88-vdW single point on a slab in our DFT code, with a search for lower electronic states (96 atoms): 581 s on 16 vCPUs (Intel Xeon).", "RPBE single point on a slab in our DFT code, with a search for lower electronic states (96 atoms): 480 s on 16 vCPUs (Intel Xeon).", "rev-vdW-DF2 relaxation of a held top in our DFT code, with the learned potential PET-MAD choosing the steps, 2 runs (104 atoms): 480 to 1,457 s each on 16 vCPUs (AMD EPYC, Intel Xeon)."]}